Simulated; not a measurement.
{"formula": "C10H16N10OS2", "space_group": "P-1", "property": "effective masses", "method": {"name": "r²SCAN+rVV10 without spin–orbit coupling or phonons, as the bare bands' conductivity masses, averaged over each edge's carriers at 300 K", "program": "The DFT code and BoltzTraP2 26.3.1"}, "notes": ["A carrier's mass is the harmonic mean over directions.", "The distance to the next band is the least at one k-point, among the states within 0.1 eV of the edge.", "A density-of-states mass gives the effective density of states at 300 K, and can lie under the conductivity mass where a band isn't parabolic.", "Coordinates of k are in the reciprocal axes of the conventional cell.", "The remaining notes are on the crystal's structure and ground state.", "In a crystal of molecules, the gap in r²SCAN+rVV10 was typically 35 to 45% narrower than by G₀W₀ in our tests."], "structure": {"cell": {"a": 7.68, "b": 7.804, "c": 15.086, "alpha": 82.31, "beta": 90.31, "gamma": 60.96}, "sites": [["C", "2i", 0.0304, 0.2338, 0.0044], ["C", "2i", 0.08, 0.3868, 0.3373], ["C", "2i", 0.1082, 0.7136, 0.9277], ["C", "2i", 0.1774, 0.243, 0.8846], ["C", "2i", 0.1364, 0.2078, 0.3906], ["C", "2i", 0.1791, 0.9225, 0.7209], ["C", "2i", 0.2172, 0.3919, 0.4605], ["C", "2i", 0.295, 0.0581, 0.9341], ["C", "2i", 0.2963, 0.4503, 0.5296], ["C", "2i", 0.4588, 0.7438, 0.2553], ["H", "2i", 0.0068, 0.7824, 0.3334], ["H", "2i", 0.0101, 0.4359, 0.2698], ["H", "2i", 0.0657, 0.8674, 0.232], ["H", "2i", 0.123, 0.0808, 0.3799], ["H", "2i", 0.2031, 0.3011, 0.8201], ["H", "2i", 0.2408, 0.5668, 0.9398], ["H", "2i", 0.2471, 0.9392, 0.0613], ["H", "2i", 0.1927, 0.4132, 0.1128], ["H", "2i", 0.273, 0.1079, 0.5247], ["H", "2i", 0.2721, 0.6018, 0.5198], ["H", "2i", 0.3332, 0.6515, 0.8031], ["H", "2i", 0.3603, 0.3327, 0.1882], ["H", "2i", 0.4327, 0.9315, 0.9217], ["H", "2i", 0.3643, 0.0333, 0.1971], ["H", "2i", 0.4329, 0.5255, 0.6614], ["H", "2i", 0.4855, 0.9603, 0.3039], ["O", "2i", 0.3128, 0.2892, 0.141], ["N", "2i", 0.0197, 0.1003, 0.7149], ["N", "2i", -0.0138, 0.6489, 0.0716], ["N", "2i", 0.0702, 0.8404, 0.8563], ["N", "2i", 0.1287, 0.5013, 0.3814], ["N", "2i", 0.1993, 0.0553, 0.0094], ["N", "2i", 0.2046, 0.7875, 0.7935], ["N", "2i", 0.2235, 0.2133, 0.4683], ["N", "2i", 0.3878, 0.3234, 0.6008], ["N", "2i", 0.4525, 0.3837, 0.6673], ["N", "2i", 0.4338, 0.9247, 0.251], ["S", "2i", 0.3511, 0.8512, 0.6432], ["S", "2i", 0.3875, 0.6621, 0.1706]], "relaxed_in": "r²SCAN+rVV10", "starting_structure": "a measured one from the Crystallography Open Database"}, "values": {"electron_mass_mₑ": 6.9, "electron_masses_by_direction_mₑ": {"at 12° from a": 4.1, "at 23° from [1−10]": 7.6, "at 16° from the normal to the ab plane": 18}, "electron_density_of_states_mass_mₑ": 5.0, "effective_density_of_conduction_states_at_300_K_per_cm3": 2.8e+20, "conduction_bottom_at": "zone-boundary point k = (0, 0.5, 0)", "distance_to_the_next_conduction_band_eV": 0.0, "hole_mass_mₑ": 14, "hole_masses_by_direction_mₑ": {"at 17° from a": 9.0, "at 15° from the normal to the ac plane": 16, "at 18° from c": 25}, "hole_density_of_states_mass_mₑ": 8.5, "effective_density_of_valence_states_at_300_K_per_cm3": 6.2e+20, "valence_top_at": "Γ", "distance_to_the_next_valence_band_eV": 0.05}, "ground_state": {"method": "r²SCAN+rVV10", "program": "dft", "energy_above_hull_meV_per_atom": 176, "magnetic_order": "none"}, "notes_on_the_results": {"notes": ["The remaining notes are on the crystal's structure and ground state.", "Its volume ends 7% smaller than in the measured structure from which it began. The calculation leaves out thermal and zero-point expansion."], "on_the_method": {"known_error": "We have no test on crystals of molecules or on bands as narrow as its electrons' and holes', whose masses depend strongly on the functional, and whose real carriers often hop as small polarons."}}, "run_times": {"this_property": ["r²SCAN+rVV10 single point with band energies, 6 runs (78 atoms, 18 k-points): from 23 s (bands at 1 k-point) to 2.3 min (bands at 320 k-points) on 16 vCPUs (Intel Xeon), summing to 7.6 min.", "BoltzTraP2, band interpolation and Boltzmann transport (78 atoms, 8 bands, 331 irreducible k-points): 5 s on 4 vCPUs (AMD EPYC).", "Together these used 2.0 vCPU-hours."]}}